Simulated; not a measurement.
{"formula": "Mn3Ir", "space_group": "P4/mmm", "property": "orbital make-up of the electronic states", "method": {"name": "r²SCAN, with Löwdin's projections of the states", "program": "our DFT code", "known_error": "In our tests on 61 crystals, our DFT code and VASP agreed within 0.05 eV on a centre and 1 point on a share nine times in ten, but another choice of orbitals often changes a share by 10 to 60% of itself, and typically moves a centre by 0.1 eV, or by 0.3 for an early metal's d and 0.7 for a metal's p."}, "notes": ["Our DFT code projects the states on free atoms' orbitals, made orthogonal by Löwdin's method, and our own script averages over energy, so counts and shares are approximate.", "A shell's centre is the mean energy of the middle 80% of its filled states, over all its element's atoms, and its marks are the means around their 10% and 90% points. Its count includes its share of the bonds, so a formally empty shell has one too.", "Energies are from the Fermi level, and states are counted down to −12 eV. A shell may have gaps between its marks, so its centre is a mean and needn't be a level. Weight in a distant band can pull a mark far out, and the centre too.", "Densities of states are of both spins, and are converged to about 5%, except beside narrow peaks and in dips. Those at the Fermi level are averaged over about 0.1 eV, so beside a steep edge they take in its tail.", "The rest of the states lies in shells that aren't named, such as most elements' outer s, or in no orbital, as between the atoms. Most metals' empty p shells aren't projected on, so their neighbours' counts and shares take in part of that weight.", "These states are calculated without spin–orbit coupling, which would split Ir 5d.", "The remaining notes are on the crystal's structure and ground state.", "r²SCAN can give a metal moments that are too large, or that the real one lacks, and can choose the wrong order.", "r²SCAN's large moments on Mn made several metals' volumes over 5% too large in our tests."], "caution": "The crystal's structure or ground state is in some doubt; see the notes after the results.", "values": {"filled_shells": {"Mn 3d": {"electrons_per_atom": 5.5, "centre_eV": -3.42, "lower_mark_eV": -5.0, "upper_mark_eV": -1.4}, "Ir 5d": {"electrons_per_atom": 8.2, "centre_eV": -3.22, "lower_mark_eV": -5.4, "upper_mark_eV": -1.2}}, "states_at_the_fermi_level_per_eV_per_atom": 0.46, "mean_states_per_eV_per_atom_in_ranges_from_the_fermi_level": {"−1.5 to 0 eV": 0.59, "−0.3 to 0 eV": 0.35, "0 to 0.3 eV": 0.59, "0 to 1.5 eV": 1.02}, "shares_at_the_fermi_level_percent": {"Mn 3d": 52, "Ir 5d": 20, "the rest": 27}, "states_at_the_fermi_level_per_eV_per_atom_of_its_element": {"Mn 3d": 0.32, "Ir 5d": 0.37}}, "structure": {"cell": {"a": 3.131, "c": 5.803}, "sites": [["Mn", "1a", 0, 0, 0], ["Mn", "2h", 0.5, 0.5, 0.2483], ["Ir", "1b", 0, 0, 0.5]], "relaxed_in": "r²SCAN", "starting_structure": "a calculated one from the Alexandria database"}, "ground_state": {"method": "r²SCAN", "program": "our DFT code", "energy_above_hull_meV_per_atom": 94, "magnetic_order": "ferrimagnetic", "kind_of_order_is_decided_in_this_method": false}, "notes_on_the_results": {"notes": ["Within 1.5 eV of the Fermi level the density of states, per eV and atom and averaged over about 0.1 eV, is highest (2.22) at the upper end of that range. Within 1.5 eV of the Fermi level it is lowest (0.29) at −0.30 eV.", "The remaining notes are on the crystal's structure and ground state.", "The crystal's relaxation moved far from the starting structure.", "The crystal's relaxation began in space group Pmmm with 4 atoms in the primitive cell, and ended within 0.03 Å of the higher symmetry of space group P4/mmm.", "The crystal lies 94 meV per atom above another structure of this formula, one built by analogy with a form of Re₃Ir, in space group Pm-3m.", "The magnetic order is undecided, since the lowest states are too close to rank with confidence."]}, "run_times": {"this_property": ["Our DFT code, r²SCAN single point with density of states (4 atoms, 726 k-points, 5,292-point k-mesh for the density of states, spin-polarised): 45 s on 4 vCPUs (AMD EPYC)."]}}